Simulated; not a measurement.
{"formula": "Cd3BeS4", "space_group": "P-43m", "property": "point defect", "of": {"defect": "Li on Be's site"}, "method": {"name": "r²SCAN supercell at one k-point, searched from several starting structures in PBEsol, corrected for its size, and set against HSE06's band edges", "program": "VASP 6.6.1, with our DFT code for the band edges and the permittivity, and pydefect 0.10.1 for the correction", "known_error": "Twenty-four acceptors' levels were 0.26 eV from measured ones on average, and mostly too deep; formation energies were 0.5 eV off for Schottky and Frenkel pairs, nearly all in halides, and a like calculation of neutral oxygen vacancies was 0.8 eV off."}, "notes": ["Charges from +1 to −1 were calculated, in a supercell of 48 atoms whose images lie 9.7 Å apart. There, at one mean-value k-point, away from Γ, VASP relaxed nine defect structures with PBEsol, and then, with r²SCAN, the best at each charge that the defect held. A relaxation stops, often at its first step in the second functional, once it is predicted to gain under 4 meV more in the first or 8 meV in the second, and that gain is counted. One that runs out of steps may have up to 50 meV left. The size correction (after Kumagai and Oba) uses a static permittivity of 9.0.", "This Li has no valence electron left to give once the defect's charge is −1, so at +1 the further holes are on the host's atoms. Only the nearest neighbours are listed, so longer bonds may be left out. HSE06 often makes so wide a gap too narrow, by a few tenths of an eV or, in the widest, by over 2 eV, so levels may lie further from one edge or both than is given, and one just inside the true gap may be missed. The edges' error also passes into the formation energies of charged states, and of those with a shallow or localised carrier.", "The remaining notes are on the crystal's structure and ground state.", "The gap in r²SCAN is typically 20 to 30% too narrow, by our tests."], "caution": "Some of these results are doubtful; see the notes after them.", "structure": {"cell": {"a": 5.616}, "sites": [["Cd", "3c", 0, 0.5, 0.5], ["Be", "1a", 0, 0, 0], ["S", "4e", 0.2216, 0.2216, 0.2216]], "relaxed_in": "r²SCAN", "starting_structure": "a calculated one from the Alexandria database"}, "values": {"host_band_gap_eV": 2.76, "stable_charges": [1, -1], "further_charges_may_be_stable": true, "transition_levels": [{"charges": "+1/-1", "above_valence_band_eV": 0.28, "below_conduction_band_eV": 2.47}], "formation_energy_with_fermi_level_at_valence_band_top_eV": {"+1": 0.83, "-1": 1.4}, "formation_energy_with_fermi_level_in_mid_gap_eV": 0.02, "growth_for_these_energies": {"favours_the_defect": "most", "chemical_potentials_from_elements_at_0_K_eV": {"Li": -2.27, "Be": -2.44}, "in_equilibrium_with": ["the phases into which the crystal would decompose, in its place", "elemental S", "solid BeS from the Materials Project", "solid Li₂S from the Materials Project"]}}, "ground_state": {"method": "r²SCAN", "program": "our DFT code", "energy_above_hull_meV_per_atom": 51, "magnetic_order": "none"}, "notes_on_the_results": {"notes": ["Aligned by the mean electrostatic potential, HSE06's valence-band top lies 0.42 eV below r²SCAN's, and its conduction-band bottom 0.16 eV above r²SCAN's, whose gap is 2.18 eV with the supercell's settings. Unless it is said below, a deep level stays put while those edges move, so its depth changes by that edge's shift.", "The level (+1/−1) takes more than one electron at once, but there the charge 0 lies 0.05 eV higher with its hole self-trapped (and its self-interaction taken out), so near that a negative U isn't shown.", "At a charge of −1, it has 4 S at 2.39 to 2.42 Å, where Be had 4 S at 2.16 Å. At a charge of +1, it has 4 S at 2.29 to 2.40 Å, where Be had 4 S at 2.16 Å, and lies 0.6 Å off the site, and 2 S atoms have moved 0.7 to 0.8 Å off their sites, and two S have formed a bond of 2.11 Å.", "These energies put the crystal 51 meV per atom above its competing phases of other formulas, so it is taken as level with them, which narrows the chemical potentials' range or fixes them.", "The following capture's numbers are only for information, and aren't settled, since one of its two states is never stable. At a charge of 0 the defect can capture an electron from the conduction-band bottom, which frees 2.52 eV. The atoms then move, by 3.5 amu^½ Å in mass-weighted distance, and give 0.60 eV to phonons, so the emission peaks at 1.91 eV. Of that relaxation, 0.15 eV is the correction for the cell's size, mostly for the ions' polarisation beyond it. The motion and its forces are only those within the cell. By the forces that set off that motion, the phonons' mean energy is 26 meV, and so the Huang–Rhys factor is 23. That makes the band 0.30 eV wide at half its height in the cold, and 0.43 eV at 300 K. The two states' parabolas cross 1.5 eV up, which is the classical barrier to capture without light. Any error in HSE06's gap passes into these energies. This capture is at the level (0/−1), 0.24 eV above the valence-band top and 2.52 eV below the conduction-band bottom. That isn't among the levels above, since the state at a charge of 0 misses being stable by 0.05 eV where it comes nearest. In that state the hole traps itself. 42% of its orbital is on one S, with 16% in all on two more S nearby. The first S's bond to Li, of 2.41 Å, lengthens by 0.16 Å, and its 3 bonds to Cd, of 2.47 Å, lengthen by between 0.10 and 0.26 Å.", "With the Fermi level at the valence-band top, the formation energy is 1.16 eV at a charge of 0. By these runs that charge is never stable.", "With the Fermi level less than 1.36 eV below the conduction-band bottom its energy is below zero, so it would form until it had pushed the Fermi level back. No growth is in equilibrium with so unstable a crystal. Its own atoms' chemical potentials are on average 0.05 eV higher than those that are used, and one element's may be many times that, which would shift the formation energies, but not the levels."]}, "run_times": {"this_property": ["Our DFT code, r²SCAN single point (8 atoms, 54 k-points): 6 s on 4 vCPUs (AMD EPYC).", "Our DFT code, HSE06 single point with band energies (8 atoms, 54 k-points, bands at 2 k-points): 23 s on 16 vCPUs (AMD EPYC).", "Our DFT code, r²SCAN single point with band energies (8 atoms, 5×5×5 k-mesh, bands at 4 k-points): 6 s on 4 vCPUs (AMD EPYC).", "Our DFT code, r²SCAN DFPT Γ-point phonons, permittivity and Born charges with their ground state (8 atoms, 5×5×5 k-mesh, further k-points of its own for the field's response): 24 s on 16 vCPUs (AMD EPYC).", "pydefect, finite-size charge corrections, 14 runs: 1 to 3 s each on 4 vCPUs (AMD EPYC), summing to 26 s.", "Its runs, timed or not, include those on the perfect crystal, and any on an element, but not those behind its hull of competing phases."]}}